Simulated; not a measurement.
{"formula": "Ba2Au3SnGe4", "space_group": "P-4m2", "property": "plasma frequency and Fermi velocity", "method": {"name": "r²SCAN", "program": "The DFT code and BoltzTraP2 26.3.1", "known_error": "In our tests on 28 metals, its plasma frequencies missed the measured ones by 13% in the median and were mostly too high, most of all in the magnets Fe and FeSn, at 1.7 and 2.6 times the measured."}, "notes": ["BoltzTraP2 interpolated the bands from 1440 irreducible k-points. The sums over the Fermi surface are at 300 K, without spin–orbit coupling. The plasma frequency is Drude's, unscreened. All electrons are taken to have one mean free path λ, which isn't calculated. Correlations that make electrons heavier are left out."], "values": {"plasma_frequency_eV": 3.43, "rms_fermi_velocity_1e5_m_per_s": 5.5, "resistivity_times_mean_free_path_1e-16_ohm_m2": 24.6, "lowest_plasma_frequency_eV": 1.89, "highest_plasma_frequency_eV": 3.98, "resistivity_times_mean_free_path_along_best_axis_1e-16_ohm_m2": 18.8, "resistivity_times_mean_free_path_along_worst_axis_1e-16_ohm_m2": 63.8}, "structure": {"cell": {"a": 4.661, "c": 10.853}, "sites": [["Ba", "2g", 0, 0.5, 0.2602], ["Au", "1a", 0, 0, 0], ["Au", "2g", 0, 0.5, 0.618], ["Sn", "1b", 0.5, 0.5, 0], ["Ge", "1c", 0.5, 0.5, 0.5], ["Ge", "1d", 0, 0, 0.5], ["Ge", "2g", 0, 0.5, 0.8588]], "relaxed_in": "r²SCAN", "starting_structure": "a calculated one from the Alexandria database"}, "ground_state": {"method": "r²SCAN", "program": "dft", "energy_above_hull_meV_per_atom": 44, "magnetic_order": "none"}, "notes_on_the_results": {"notes": ["The plasma frequency is 3.98 eV in the ab plane and 1.89 along c, with a root mean square of 3.43. On their own k-mesh, these sums have 0.35 states per eV and atom at the Fermi level.", "The resistivity times λ is 18.8 × 10⁻¹⁶ Ω m² in the ab plane and 63.8 along c, with a harmonic mean of 24.6."]}, "run_times": {"this_property": ["r²SCAN single point with band energies (10 atoms, 196 k-points, bands at 40 k-points): 28 s on 4 vCPUs (AMD EPYC).", "r²SCAN single point with band energies, 8 runs (10 atoms, 196 k-points): from 15 s (bands at 98 k-points) to 64 s (bands at 1,440 k-points) on 16 vCPUs (AMD EPYC), summing to 4.7 min.", "BoltzTraP2, band interpolation and Boltzmann transport, 5 runs (10 atoms, 4 bands): from 3 s (40 irreducible k-points) to 13 s (1,440 irreducible k-points) on 4 vCPUs (Intel Xeon), summing to 26 s.", "Together these used 78 vCPU-minutes."]}}